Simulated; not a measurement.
{"formula": "U3Ni2P4", "space_group": "C2/m", "property": "electric field gradients and quadrupole couplings", "method": {"name": "r²SCAN", "program": "our DFT code", "known_error": "In our tests on 74 crystals, none a known magnet or with a U, 83 quadrupole couplings lay typically 10% from the measured ones, but small ones can be far off, and in four salts with nearly degenerate d orbitals Fe's Mössbauer splittings were mostly 1.6 to 3 times too large."}, "notes": ["The gradients are for atoms at rest. Vzz is the tensor's principal value of largest size. A coupling is the size of eQVzz/h, for the isotope's tabulated quadrupole moment Q (Stone, IAEA, INDC(NDS)-0833, 2021). A site's number counts its element's sites in the structure's order.", "Spin–orbit coupling is left out, which can move the gradients at and beside U. In our tests it moved some heavy elements' by next to nothing, and Bi's in Bi₂Se₃ by over half.", "The gradient at Ni is less sure than the known error says. In our repeats of gradients over 0.3 × 10²¹ V/m² that passed our other checks, our DFT code's and VASP's sizes differed by over a quarter at 17 of 48 sites of Ni and 12 of 44 of Ir, against 4% of all others.", "The gradients are those of the magnetic state, whose order, uneven filling of the orbitals or slight distortion can give a site a gradient or an asymmetry that the structure's symmetry forbids. Where it makes a site's atoms differ, the largest is given. An NQR line leaves out the hyperfine field of that order, which would split it.", "The remaining notes are on the crystal's structure and ground state.", "A partly filled 5f shell has several states in r²SCAN, and a calculation can end in one that is up to 0.1 eV per atom above the lowest, with another gap and another ranking of the magnetic orders. In our tests, r²SCAN's volumes for metals with moments on uranium ran from 4% too small to 7% too large.", "DFT can miss strong correlation in the 5f bands of uranium, so the real states at the Fermi level may be quite different.", "r²SCAN can give a metal moments that are too large, or that the real one lacks, and can choose the wrong order."], "caution": "Some of these results are doubtful; see the notes after them.", "structure": {"cell": {"a": 12.371, "b": 3.764, "c": 8.223, "beta": 122.8}, "sites": [["U", "2a", 0, 0, 0], ["U", "4i", 0.3813, 0, 0.2868], ["Ni", "4i", 0.3148, 0, 0.6239], ["P", "4i", 0.0937, 0, 0.3971], ["P", "4i", 0.3139, 0, 0.8971]], "relaxed_in": "r²SCAN", "starting_structure": "a calculated one from the Alexandria database"}, "values": {"sites": {"U1": {"Vzz_1e21_V_per_m2": null}, "U2": {"Vzz_1e21_V_per_m2": null}, "Ni": {"Vzz_1e21_V_per_m2": 2.38, "asymmetry": 0.44, "Vzz_axis": "at 60° to its shortest bond (to P)", "isotope": "61Ni", "quadrupole_coupling_size_MHz": 9.32, "highest_NQR_line_MHz": 4.81}, "P1": {"Vzz_1e21_V_per_m2": -1.6, "asymmetry": 0.4}, "P2": {"Vzz_1e21_V_per_m2": 2.72, "asymmetry": 0.32}}}, "ground_state": {"method": "r²SCAN", "program": "our DFT code", "energy_above_hull_meV_per_atom": 86, "magnetic_order": "ferromagnetic", "kind_of_order_is_decided_in_this_method": false}, "notes_on_the_results": {"notes": ["In 10²¹ V/m², Vzz comes out as +9.4 (asymmetry 0.05) at U1 and +21.4 (asymmetry 0.50) at U2. That isn't given as a value, since the f shell may be partly filled, and this calculation can't be relied on for which of its orbitals are filled.", "By Löwdin's projections, Ni's d orbitals hold 8.85 electrons, and dxy + dx²−y² − (dxz + dyz)/2 − dz² is +0.03, with z along the axis of Vzz. These counts move charge from anions to cations, so they compare only between sites with like neighbours, and to about 0.03 electron. A positive imbalance makes Vzz more positive, but uneven p orbitals, which aren't counted, often outweigh it.", "At P1 and P2, a coarser mesh of k-points may change the gradient by up to a quarter, or by 0.04 × 10²¹ V/m² where it is small.", "The remaining notes are on the crystal's structure and ground state.", "The ground state's moments on uranium are the spins alone, without the orbital moments that spin–orbit coupling brings. The real moments on uranium, and their order, may be quite different, and in many such metals they vanish.", "The magnetic order is undecided, since the lowest states are too close to rank with confidence."]}, "run_times": {"this_property": ["Our DFT code, r²SCAN single point with electric field gradients, 2 runs (9 atoms, spin-polarised): 1.9 min (1,176 k-points) and 9.0 min (2,700 k-points) on 16 vCPUs (Intel Xeon).", "Our DFT code, r²SCAN single point (9 atoms, 540 k-points, spin-polarised): 1.7 min on 16 vCPUs (Intel Xeon).", "Together these used 3.4 vCPU-hours."]}}